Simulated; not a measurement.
{"material": "Ir(001) on KBr(110) (rock salt structure)", "family": "metal films on oxides and halides", "design": {"metal": "Ir(001)", "substrate": "KBr(110)"}, "interface": "Ir(001) on KBr(110) (rock salt structure)", "metal_structure": "fcc", "model": "A clean film on a clean face, at 0 K. It is strained to a common cell with at least six of its atoms to a layer, and never to a smaller one or a multiple of that, even where the two lattices match, so it usually meets the face at many different sites. The work of adhesion is the work to part them, or twice the metal's surface energy if that is less. The contact angle follows from it by the Young–Dupré equation.", "method": "r²SCAN+rVV10 with PAW at 450 eV, in the DFT code. The learned potential PET-MAD searched for the face's reconstruction and the film's placing, and DFT relaxed the lowest that it found, with the ceramic's lower half held and the film's outer layers rigid. There is no dipole correction. Each material's crystal and surface energy, and an insulator's band edges, were calculated once beforehand, and aren't among this design's timed runs.", "check_against_measurements": {"summary": "The work of adhesion was compared with published wetting, mostly read at second hand (Harding 1970, Ogino 1973, Li 1992, Gladkikh 2015, and others). Nearly all is of liquid drops, whose works were divided by 0.78, the median ratio of the liquids' measured tensions to the calculated surface energies. On 46 pairs, changes were 0.73 J/m² off, against 0.84 for predicting none, but changes of substrate alone were no better than predicting none, and Fe, Co and Ni on silica came out about 1 J/m² too low. So the least change is supported only for a change of metal. A single contact angle, fitted to all pairs, does better, at 0.60. Pairs that reacted in the laboratory were left out, though some are allowed here, such as Ti on MgO. The angle was not scored, and the height and the barrier are unchecked. Three pairs that were found later, on Y₂O₃ and BaTiO₃, were missed by 0.4 to 0.6 J/m², and leave those figures nearly as they are. Only 16 of the listed crystals were compared, so the rest are unchecked, as are films of Sb, Bi and compounds.", "properties": {"work of adhesion": {"bar": "missed, with an error in a change of 0.73 J/m² where at most 0.45 was allowed, and 73% of signs right where 80% were needed", "least_change_taken_as_resolved": "0.8 J/m²"}}, "failed": {"a work of adhesion's change between two substrates": "an error in a change of 0.68 J/m², against a bar of 0.45 and 0.60 for predicting no change"}}, "work_of_adhesion_J_per_m2": 0.74, "work_to_part_J_per_m2": 0.74, "work_to_part_before_sides_relax_J_per_m2": 0.87, "work_to_part_by_PET_MAD_J_per_m2": 0.28, "given_back_as_sides_relax_J_per_m2": {"film": 0.05, "ceramic": 0.09}, "contact_angle_degrees": 142, "metal_surface_energy_J_per_m2": 3.55, "ceramic_surface_energy_mean_of_both_faces_J_per_m2": 0.32, "first_layer_above_highest_ceramic_atom_angstrom": 2.26, "first_layer_to_nearest_ceramic_atom": {"Ir–Br": {"least_angstrom": 2.6, "mean_angstrom": 3.45, "film_atoms": 12, "film_atoms_near_the_least": 4, "near_means_within_angstrom": 0.35}, "Ir–K": {"least_angstrom": 3.08, "mean_angstrom": 3.69, "film_atoms": 12, "film_atoms_near_the_least": 4, "near_means_within_angstrom": 0.35}}, "in_the_top_angstrom_of_a_cell_of_the_bare_face": "1 Br and 1 K", "area_angstrom2": 90.6, "film_principal_strains": [0.044, -0.0158], "angle_as_laid_between_film_shortest_in_plane_bond_and_face_shortest_repeat_degrees": 11.4, "k_mesh": [3, 2, 1], "electron_barrier_with_HSE06_edges_eV": 2.19, "ceramic_HSE06_gap_on_its_mesh_eV": 5.69, "barrier_range_over_the_middle_atoms_eV": 0.87, "barrier_definition": "The bulk's HSE06 conduction edge, lined up on the electrostatic potential at the slab's middle atoms, less the slab's r²SCAN+rVV10 Fermi level. The range is the span of those atoms' line-ups. That span is between single sites of a thin, relaxed slab, and isn't the mean's error. In 173 test designs the innermost atoms alone moved the mean by at most about 0.25 eV.", "bulk_HSE06_and_r2SCAN_edges_seconds_on_16_CPUs": 6, "crystals": ["KBr is indexed in Fm-3m, with a = 6.537 Å, as DFT relaxed it. It started from the Crystallography Open Database's entry 9008650, which PET-MAD relaxed first."], "structure_relaxed_by_PET_MAD": {"cell_angstrom": [[4.622, 6.537, 0.0], [-9.244, 6.537, 0.0], [0.0, 0.0, 26.466]], "elements": ["Br", "Br", "Br", "K", "K", "K", "Br", "Br", "Br", "K", "K", "K", "Br", "Br", "Br", "K", "K", "K", "Br", "Br", "Br", "K", "K", "K", "Ir", "Ir", "Ir", "Ir", "Ir", "Ir", "Ir", "Ir", "Ir", "Ir", "Ir", "Ir", "Ir", "Ir", "Ir", "Ir", "Ir", "Ir", "Ir", "Ir", "Ir", "Ir", "Ir", "Ir", "Ir", "Ir", "Ir", "Ir", "Ir", "Ir", "Ir", "Ir", "Ir", "Ir", "Ir", "Ir", "Ir", "Ir", "Ir", "Ir", "Ir", "Ir", "Ir", "Ir", "Ir", "Ir", "Ir", "Ir"], "positions_angstrom": [[-4.618, 9.803, 5.5], [0.005, 3.266, 5.5], [-4.618, 3.266, 5.5], [-4.625, 6.532, 5.529], [-4.625, 13.068, 5.529], [-0.003, 6.532, 5.529], [-2.311, 6.537, 7.754], [-6.933, 6.537, 7.754], [2.311, 6.537, 7.754], [-2.311, 9.805, 7.754], [2.311, 3.268, 7.754], [-2.311, 3.268, 7.754], [-4.676, 9.802, 10.1], [-0.011, 3.269, 10.13], [-4.625, 3.254, 10.073], [-4.646, 6.526, 10.225], [0.073, -0.007, 10.122], [-0.039, 6.529, 10.122], [-2.306, 6.57, 12.587], [-7.025, 6.399, 12.742], [3.029, 6.608, 13.079], [-2.334, 9.751, 12.323], [-6.959, 9.769, 12.437], [-2.378, 3.301, 12.389], [-1.526, 1.543, 15.264], [0.729, 4.713, 15.33], [-1.923, 4.19, 15.36], [-4.627, 3.638, 15.319], [0.371, 7.478, 15.315], [-2.3, 6.927, 15.237], [-4.987, 6.366, 15.298], [-7.71, 5.79, 15.241], [-2.695, 9.632, 15.358], [-5.379, 9.084, 15.338], [1.168, 2.051, 15.34], [3.448, 5.192, 15.229], [0.005, 0.374, 17.116], [2.329, 3.677, 17.147], [-0.41, 3.057, 17.154], [-3.082, 2.546, 17.142], [1.922, 6.365, 17.115], [-0.786, 5.844, 17.146], [-3.484, 5.288, 17.14], [-6.17, 4.742, 17.144], [-1.16, 8.529, 17.151], [-3.838, 7.977, 17.139], [-6.535, 7.467, 17.14], [-4.23, 10.798, 17.111], [-1.544, 1.468, 19.049], [0.767, 4.736, 19.049], [-1.929, 4.192, 19.049], [-4.625, 3.647, 19.049], [0.382, 7.46, 19.049], [-2.314, 6.915, 19.049], [-5.01, 6.37, 19.049], [-7.706, 5.826, 19.049], [-2.699, 9.639, 19.049], [-5.395, 9.094, 19.049], [1.153, 2.013, 19.049], [3.464, 5.281, 19.049], [-0.003, 0.379, 20.966], [2.308, 3.647, 20.966], [-0.388, 3.102, 20.966], [-3.084, 2.558, 20.966], [1.923, 6.37, 20.966], [-0.773, 5.826, 20.966], [-3.47, 5.281, 20.966], [-6.166, 4.736, 20.966], [-1.158, 8.549, 20.966], [-3.855, 8.005, 20.966], [-6.551, 7.46, 20.966], [-4.24, 10.728, 20.966]]}, "structure_relaxed_by_DFT": {"cell_angstrom": [[4.622, 6.537, 0.0], [-9.244, 6.537, 0.0], [0.0, 0.0, 26.466]], "elements": ["Br", "Br", "Br", "K", "K", "K", "Br", "Br", "Br", "K", "K", "K", "Br", "Br", "Br", "K", "K", "K", "Br", "Br", "Br", "K", "K", "K", "Ir", "Ir", "Ir", "Ir", "Ir", "Ir", "Ir", "Ir", "Ir", "Ir", "Ir", "Ir", "Ir", "Ir", "Ir", "Ir", "Ir", "Ir", "Ir", "Ir", "Ir", "Ir", "Ir", "Ir", "Ir", "Ir", "Ir", "Ir", "Ir", "Ir", "Ir", "Ir", "Ir", "Ir", "Ir", "Ir", "Ir", "Ir", "Ir", "Ir", "Ir", "Ir", "Ir", "Ir", "Ir", "Ir", "Ir", "Ir"], "positions_angstrom": [[-4.618, 9.803, 5.5], [0.005, 3.266, 5.5], [-4.618, 3.266, 5.5], [-4.625, 6.532, 5.529], [-4.625, 13.068, 5.529], [-0.003, 6.532, 5.529], [-2.311, 6.537, 7.754], [-6.933, 6.537, 7.754], [2.311, 6.537, 7.754], [-2.311, 9.805, 7.754], [2.311, 3.268, 7.754], [-2.311, 3.268, 7.754], [-4.673, 9.797, 10.113], [-0.01, 3.274, 10.142], [-4.603, 3.236, 10.077], [-4.677, 6.527, 10.276], [0.046, -0.007, 10.125], [-0.03, 6.521, 10.177], [-2.312, 6.592, 12.622], [-7.148, 6.371, 12.665], [2.994, 6.639, 13.026], [-2.295, 9.77, 12.295], [-6.95, 9.775, 12.428], [-2.398, 3.294, 12.362], [-1.524, 1.535, 15.244], [0.738, 4.721, 15.317], [-1.919, 4.182, 15.347], [-4.622, 3.641, 15.296], [0.369, 7.472, 15.306], [-2.307, 6.914, 15.201], [-4.999, 6.376, 15.305], [-7.701, 5.811, 15.209], [-2.705, 9.638, 15.344], [-5.38, 9.075, 15.313], [1.165, 2.054, 15.32], [3.447, 5.189, 15.225], [0.009, 0.373, 17.078], [2.323, 3.661, 17.104], [-0.401, 3.062, 17.119], [-3.087, 2.533, 17.102], [1.924, 6.363, 17.073], [-0.78, 5.847, 17.092], [-3.476, 5.282, 17.102], [-6.165, 4.75, 17.089], [-1.165, 8.53, 17.102], [-3.837, 7.973, 17.09], [-6.54, 7.458, 17.091], [-4.228, 10.794, 17.079], [-1.542, 1.466, 19.011], [0.769, 4.734, 19.011], [-1.927, 4.189, 19.011], [-4.623, 3.645, 19.011], [0.384, 7.458, 19.011], [-2.312, 6.913, 19.011], [-5.008, 6.368, 19.011], [-7.704, 5.824, 19.011], [-2.697, 9.636, 19.011], [-5.393, 9.092, 19.011], [1.155, 2.01, 19.011], [3.466, 5.279, 19.011], [-0.001, 0.376, 20.928], [2.31, 3.645, 20.928], [-0.386, 3.1, 20.928], [-3.082, 2.555, 20.928], [1.925, 6.368, 20.928], [-0.771, 5.824, 20.928], [-3.468, 5.279, 20.928], [-6.164, 4.734, 20.928], [-1.156, 8.547, 20.928], [-3.853, 8.002, 20.928], [-6.549, 7.458, 20.928], [-4.238, 10.726, 20.928]]}, "notes_on_the_results": {"warnings": ["The ceramic's top, from which the height is taken, is at its highest Br, and 0.63 Å above the bare face's. Of the atoms in its outer 1 Å, 3 of 3 Br have risen by 0.24 to 0.68 Å and 1 of 3 K has risen by 0.12 Å. The rest have kept their heights within 0.1 Å.", "The ceramic itself would cleave for less than the work of adhesion, at 0.64 J/m²."]}, "run_times": ["search of a film's placings with PET-MAD (72 atoms): 52 s on 16 vCPUs (AMD EPYC).", "r²SCAN+rVV10 relaxation of a slab, 5 runs (24 to 72 atoms): 16 to 101 s each on 16 vCPUs (AMD EPYC, Intel Xeon).", "r²SCAN+rVV10 levels of a slab (72 atoms): 40 s on 16 vCPUs (Intel Xeon)."]}